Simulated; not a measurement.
{"formula": "Cs4Y3NpSe8", "space_group": "R-3m", "property": "effective masses", "method": {"name": "r²SCAN+rVV10 without spin–orbit coupling or phonons, as the bare bands' conductivity masses, averaged over each edge's carriers at 300 K", "program": "The DFT code and BoltzTraP2 26.3.1", "known_error": "We have no test on magnets or on f bands, whose masses depend strongly on the functional."}, "notes": ["A carrier's mass is the harmonic mean over directions.", "The distance to the next band is the least at one k-point, among the states within 0.1 eV of the edge.", "The masses are averaged over magnetic domains.", "A density-of-states mass is that of one band with both spins which would hold as many carriers.", "The moments are held in their order, which a real crystal may have lost at 300 K. Another order, even of nearly the same energy, can halve or double a heavy mass.", "The calculated cell is nearly 4 copies of a smaller one. That folds the bands, so the next band can be the same one, brought from another wavevector.", "In reality an actinide's 5f bands are much changed by spin–orbit coupling and by correlation, which are left out, so the figures for any edge that is made of them are only a rough guide.", "The remaining notes are on the crystal's structure and ground state.", "A partly filled 5f shell has several states in r²SCAN, and a calculation can end in one that is up to 0.1 eV per atom above the lowest, with another gap and another ranking of the magnetic orders.", "The ground state's moments on neptunium are the spins alone, without the orbital moments that spin–orbit coupling brings. The real moments on neptunium, and their order, may be quite different, or they may vanish.", "r²SCAN puts the filled 5f levels of neptunium too high and the empty ones too low, so the real gap may be much wider than r²SCAN's.", "With spin–orbit coupling a gap in r²SCAN+rVV10 is usually too narrow, so it needn't be nearer the real one than the gap without.", "r²SCAN+rVV10 can choose the wrong magnetic order, or give one to a crystal that really has none."], "caution": "Some of these results are doubtful; see the notes after them.", "structure": {"cell": {"a": 8.494, "c": 24.954}, "sites": [["Cs", "3a", 0, 0, 0], ["Cs", "9e", 0.5, 0, 0], ["Y", "9d", 0.5, 0, 0.5], ["Np", "3b", 0, 0, 0.5], ["Se", "6c", 0, 0, 0.2288], ["Se", "18h", 0.1637, 0.8363, 0.1039]], "relaxed_in": "r²SCAN+rVV10", "starting_structure": "a calculated one from the Alexandria database"}, "values": {"electron_mass_mₑ": 0.52, "electron_masses_by_direction_mₑ": {"in the ab plane": 0.48, "along c": 0.62}, "electron_density_of_states_mass_mₑ": 0.55, "effective_density_of_conduction_states_at_300_K_per_cm3": 1e+19, "distance_to_the_next_conduction_band_of_its_spin_eV": 0.01, "distance_to_the_conduction_bottom_of_the_other_spin_eV": 0.1, "hole_mass_mₑ": 2.3, "hole_masses_by_direction_mₑ": {"in the ab plane": 1.8, "along c": 6.2}, "hole_density_of_states_mass_mₑ": 1.5, "effective_density_of_valence_states_at_300_K_per_cm3": 4.7e+19, "distance_to_the_next_valence_band_of_its_spin_eV": 0.0, "distance_to_the_valence_top_of_the_other_spin_eV": 1.32}, "ground_state": {"method": "r²SCAN+rVV10", "program": "dft", "energy_above_hull_meV_per_atom": 3, "magnetic_order": "ferromagnetic", "kind_of_order_is_decided_in_this_method": false}, "notes_on_the_results": {"notes": ["The gap of these bands, 0.87 eV, is well under HSE06's, 1.75, so their edges may be other states than the real ones, or have other shapes.", "The remaining notes are on the crystal's structure and ground state.", "The magnetic order is undecided, since the lowest states are too close to rank with confidence.", "The gap depends on the order: in r²SCAN+rVV10 and on the same k-points, another state, with opposed spins and no net moment, has a gap that is 0.09 eV wider."]}, "run_times": {"this_property": ["r²SCAN+rVV10 single point with band energies, 6 runs (16 atoms, 84 k-points, spin-polarised): from 3.2 min (bands at 39 k-points) to 14 min (bands at 320 k-points) on 16 vCPUs (Intel Xeon), summing to 35 min.", "BoltzTraP2, band interpolation and Boltzmann transport (16 atoms, 10 bands, 721 irreducible k-points): 27 s on 4 vCPUs (Intel Xeon).", "Together these used 9.3 vCPU-hours."]}}